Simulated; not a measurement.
{"formula": "Ba2Zr2O5", "space_group": "P4/mmm", "property": "relaxed structure and formation energy", "method": {"name": "r²SCAN", "program": "dft", "known_error": "On oxides and halides in our tests, it missed measured formation enthalpies by 0.07 eV per atom and volumes by 1% on average. Its competing phases and elements may have used any of our builds. Put on one zero, their energies agreed within 0.13 meV per atom in nine of ten, but about one magnetic run in fifty ended in another state."}, "notes": ["A learned potential took the relaxation's first steps, and DFT finished it. No distortion of lower symmetry was looked for, except any that an order of spins or orbitals brings, so the crystal may be unstable against one.", "The hull is built from a list of measured and predicted phases of these elements, in the same method. Most of those were relaxed by a learned potential and then loosely by DFT, which in a few left the potential's cell as it was.", "In our tests the cohesive energies of 22 transition metals missed by 0.4 eV per atom on average, and a compound carries its elements' errors in proportion.", "A label such as Ba1 counts that element's sites, in the structure's order.", "The formation energy is relative to bcc Ba, ω-Zr (lower in r²SCAN than its usual form) and O₂ molecules.", "Our list of phases has no other structure of this formula, so none was compared."], "caution": "Some of these results are doubtful; see the notes after them.", "values": {"formation_energy_eV_per_atom": -3.235, "energy_above_hull_meV_per_atom": 95, "cohesive_energy_eV_per_atom": 6.53, "band_gap_eV": 0.0, "states_at_fermi_level_per_eV_per_atom": 0.06, "unenhanced_sommerfeld_coefficient_mJ_per_K2_per_mol_of_atoms": 0.13, "density_g_per_cm3": 6.07, "volume_Å3_per_atom": 16.32, "magnetic_order": "none", "dimensions_of_bonding": 3, "is_polar": false, "nearest_neighbours_Å": {"Zr–O": 2.1, "Ba–O": 2.93}, "neighbours": {"Ba1": "12 O (4 at 2.97 and 8 at 2.98 Å) [BaO₁₂ cuboctahedron]", "Ba2": "8 O at 2.93 Å [distorted BaO₈ cube]", "Zr": "5 O at 2.10 Å [ZrO₅ square pyramid]", "O1": "2 Zr at 2.10 Å (180° apart) and 4 Ba at 2.97 Å", "O2": "2 Zr at 2.10 Å (179° apart) and 4 Ba (2 at 2.93 and 2 at 2.98 Å)"}, "shortest_distances_of_other_pairs_Å": {"Ba–Zr": 3.61}, "lowest_mixture_of_other_formulas": [{"formula": "BaZrO3", "space_group": "Pm-3m", "share_of_atoms": 0.903, "formation_energy_eV_per_atom": -3.596, "structure_is_from": "the Materials Project"}, {"formula": "Zr3O", "space_group": "R-3c", "share_of_atoms": 0.056, "formation_energy_eV_per_atom": -1.52, "structure_is_from": "the Materials Project"}, {"formula": "Ba", "share_of_atoms": 0.042}], "energy_above_that_mixture_meV_per_atom": 95}, "structure": {"cell": {"a": 4.203, "c": 8.315}, "sites": [["Ba", "1a", 0, 0, 0], ["Ba", "1b", 0, 0, 0.5], ["Zr", "2h", 0.5, 0.5, 0.2527], ["O", "1c", 0.5, 0.5, 0], ["O", "4i", 0, 0.5, 0.2549]], "relaxed_in": "r²SCAN", "before_relaxation": {"source": "a calculated one from the Alexandria database", "space_group": "P4/mmm", "cell": {"a": 4.253, "c": 8.389}, "sites": [["Ba", "1a", 0, 0, 0], ["Ba", "1b", 0, 0, 0.5], ["Zr", "2h", 0.5, 0.5, 0.2526], ["O", "1c", 0.5, 0.5, 0], ["O", "4i", 0, 0.5, 0.2567]]}}, "notes_on_the_results": {"notes": ["The states at the Fermi level are averaged over about 0.1 eV. Its bands overlap so little that this average may be what gives it most of them, so they and the Sommerfeld coefficient are only rough.", "Through its 12 O, Ba1 shares faces with 6 Ba and 8 Zr, and corners with 12 Ba. Through its 8 O, Ba2 shares faces with 2 Ba, edges with 4 Ba and 8 Zr, and corners with 8 Ba. Through its 5 O, Zr shares faces with 4 Ba, edges with 4 Ba, and corners with 5 Zr (Zr–O–Zr 179 to 180°).", "No lower state came from starting with parallel or opposed spins.", "It has no gap, as the valence and conduction bands overlap, by at least 0.13 eV.", "Its bands, in r²SCAN, touch or overlap only slightly, and that functional can close a real gap."]}, "run_times": {"relaxation_and_ground_state": ["The learned potential PET-MAD, first guess at the structure, which DFT may not use (9 atoms): 13 s on 4 vCPUs (Intel Xeon).", "r²SCAN single point, 12 runs: from 7 s (9 atoms, 150 k-points, light settings) to 20 s (9 atoms, 128 k-points, spin-polarised, light settings) on 4 vCPUs (AMD EPYC), summing to 2.4 min.", "r²SCAN relaxation (9 atoms, 294 k-points, 5 steps): 17 s on 4 vCPUs (AMD EPYC).", "r²SCAN single point with band energies, 2 runs (9 atoms, 294 k-points): 14 s (bands at 162 k-points) and 33 s (bands at 473 k-points) on 16 vCPUs.", "r²SCAN single point with band energies, 2 runs (9 atoms, 294 k-points): 9 s (bands at 36 k-points) and 13 s (bands at 27 k-points) on 4 vCPUs (AMD EPYC).", "Together these used 25 vCPU-minutes."]}}